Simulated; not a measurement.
{"formula": "DyPdIn", "space_group": "P-62m", "property": "orbital make-up of the electronic states", "method": {"name": "r²SCAN, with Löwdin's projections of the states", "program": "our DFT code", "known_error": "In our tests on 61 crystals, our DFT code and VASP agreed within 0.05 eV on a centre and 1 point on a share nine times in ten, but another choice of orbitals often changes a share by 10 to 60% of itself, and typically moves a centre by 0.1 eV, or by 0.3 for an early metal's d and 0.7 for a metal's p."}, "notes": ["Our DFT code projects the states on free atoms' orbitals, made orthogonal by Löwdin's method, and our own script averages over energy, so counts and shares are approximate.", "A shell's centre is the mean energy of the middle 80% of its filled states, over all its element's atoms, and its marks are the means around their 10% and 90% points. Its count includes its share of the bonds, so a formally empty shell has one too.", "Energies are from the Fermi level, and states are counted down to −12 eV, or −17 for Dy 5d, In 5s and In 5p. A shell may have gaps between its marks, so its centre is a mean and needn't be a level. Weight in a distant band can pull a mark far out, and the centre too.", "Densities of states are of both spins, and are converged to about 5%, except beside narrow peaks and in dips. Those at the Fermi level are averaged over about 0.1 eV, so beside a steep edge they take in its tail.", "The rest of the states lies in shells that aren't named, such as most elements' outer s, or in no orbital, as between the atoms. Most metals' empty p shells aren't projected on, so their neighbours' counts and shares take in part of that weight.", "The d shell of Dy is wide enough to take in part of the neighbours' states, so its weight in the filled states and at the Fermi level can be too high.", "These states are calculated without spin–orbit coupling, which would split In 5p.", "The remaining notes are on the crystal's structure and ground state.", "Dy is calculated as trivalent, with its 4f electrons held in the core, so their moment and levels are left out. Its PAW file is pslibrary's, regenerated with an added f projector that was set by agreement with VASP."], "caution": "The crystal's structure or ground state is in some doubt; see the notes after the results.", "structure": {"cell": {"a": 7.681, "c": 3.797}, "sites": [["Dy", "3f", 0.4079, 0, 0], ["Pd", "1a", 0, 0, 0], ["Pd", "2d", "1/3", "2/3", 0.5], ["In", "3g", 0.7403, 0, 0.5]], "relaxed_in": "r²SCAN", "starting_structure": "a calculated one from the Open Quantum Materials Database"}, "values": {"filled_shells": {"Dy 5d": {"electrons_per_atom": 2.0, "centre_eV": -2.3, "lower_mark_eV": -5.5, "upper_mark_eV": -0.2}, "Pd 4d": {"electrons_per_atom": 9.3, "centre_eV": -3.35, "lower_mark_eV": -4.2, "upper_mark_eV": -2.4}, "In 5s": {"electrons_per_atom": 1.1, "centre_eV": -5.82, "lower_mark_eV": -7.7, "upper_mark_eV": -1.8}, "In 5p": {"electrons_per_atom": 2.2, "centre_eV": -2.36, "lower_mark_eV": -5.3, "upper_mark_eV": -0.3}}, "states_at_the_fermi_level_per_eV_per_atom": 0.79, "mean_states_per_eV_per_atom_in_ranges_from_the_fermi_level": {"−1.5 to 0 eV": 0.52, "−0.3 to 0 eV": 0.69, "0 to 0.3 eV": 0.56, "0 to 1.5 eV": 0.41}, "shares_at_the_fermi_level_percent": {"Dy 5d": 46, "In 5p": 35, "Pd 4d": 8, "In 5s": 1, "the rest": 9}, "states_at_the_fermi_level_per_eV_per_atom_of_its_element": {"Dy 5d": 1.1, "Pd 4d": 0.19, "In 5s": 0.029, "In 5p": 0.83}}, "ground_state": {"method": "r²SCAN", "program": "our DFT code", "energy_above_hull_meV_per_atom": 0, "magnetic_order_without_4f_moments": "none"}, "notes_on_the_results": {"notes": ["Within 1.5 eV of the Fermi level the density of states, per eV and atom and averaged over about 0.1 eV, is highest (0.79) at the Fermi level. It stays above half of that from −1.28 to +0.42 eV. Within 1.5 eV of the Fermi level it is lowest (0.23) at the lower end of that range.", "The remaining notes are on the crystal's structure and ground state.", "Learned potentials relaxed some other structures of this formula and put them higher, and DFT didn't calculate them, so one may still be lower."]}, "run_times": {"this_property": ["Our DFT code, r²SCAN single point with density of states (9 atoms, 324 k-points, 1,700-point k-mesh for the density of states): 19 s on 16 vCPUs (AMD EPYC)."]}}